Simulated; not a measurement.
{"formula": "BaLaTi2O6", "space_group": "P4/mmm", "property": "band gap", "method": {"name": "HSE06, without phonons or spin–orbit coupling", "program": "dft", "known_error": "In our tests HSE06 left no gap in two magnets that are measured to have one of about 1 eV or more."}, "notes": ["Those differ slightly, which adds to the error of any difference between the runs, and can by itself fail a check.", "The calculation keeps the crystal's symmetry, so it could miss a gap that needs orbitals or charges to order, or atoms to pair.", "The remaining notes are on the crystal's structure and ground state.", "r²SCAN+U can choose the wrong magnetic order, or give one to a crystal that really has none.", "A U can give moments to a compound with one d electron that really has none, as it does the metal SrVO₃, and VO₂, whose ions really pair."], "caution": "The crystal's structure or ground state is in some doubt; see the notes after the results.", "values": {"band_gap_eV": 0.0, "sizes_of_the_largest_moments_within_atomic_spheres_μB": {"Ti": 0.27}}, "structure": {"cell": {"a": 3.979, "c": 7.919}, "sites": [["Ba", "1a", 0, 0, 0], ["La", "1b", 0, 0, 0.5], ["Ti", "2h", 0.5, 0.5, 0.2529], ["O", "1c", 0.5, 0.5, 0], ["O", "1d", 0.5, 0.5, 0.5], ["O", "4i", 0, 0.5, 0.2676]], "relaxed_in": "r²SCAN+U (U = 1.4 eV on Ti)", "starting_structure": "a calculated one, made by putting other elements into a structure from the Materials Project or the Crystallography Open Database and relaxing it with the learned potential PET-OMat"}, "ground_state": {"method": "r²SCAN+U", "program": "dft", "energy_above_hull_meV_per_atom": 3, "band_gap_eV": 0.0, "magnetic_order": "ferromagnetic"}, "notes_on_the_results": {"notes": ["Neither spin has a gap at the Fermi level in HSE06.", "The remaining notes are on the crystal's structure and ground state.", "The Ti ions lie on a symmetry axis and, by a rough count from the net moment, may have their d level partly filled, and no run started from a Jahn–Teller distortion that alternates from ion to ion. So r²SCAN+U could have missed a gap that needs such a distortion, or an order of the orbitals or charges.", "The crystal comes out as a metal with its U, which suits insulators: a U favours moments, and an order of charges or orbitals that would open a gap can be missed."]}, "run_times": {"this_property": ["HSE06 single point with band energies, 2 runs (10 atoms, 128 k-points, bands at 2 k-points, spin-polarised): 2.5 to 9.7 min each on 16 vCPUs (AMD EPYC).", "PBEsol+U single point (10 atoms, 18 k-points, spin-polarised): 6 s on 4 vCPUs (AMD EPYC).", "PBEsol+U search for the lowest filling of the orbitals (10 atoms, 18 k-points, spin-polarised, light settings): 1.9 min on 4 vCPUs (AMD EPYC).", "PBEsol+U single point (10 atoms, 18 k-points, spin-polarised): 8 s on 4 vCPUs (AMD EPYC).", "Together these used 3.4 vCPU-hours."]}}